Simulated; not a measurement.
{"formula": "VIr", "space_group": "Cmcm", "property": "optical response and colour of a metal", "method": {"name": "r²SCAN", "program": "dft", "known_error": "In our tests on 21 metals, its reflectance near 633 nm missed the measured one by 4 percentage points in the median, but by 19 to 28 in copper, TiN and AuAl₂, and in an earlier test by 38 in VN."}, "notes": ["The spectrum is that of independent particles, without local fields or spin–orbit coupling. The free electrons' damping isn't calculated, but taken as 0.1 eV. The transitions between bands are smeared by 0.1 eV, and their lifetimes, which would smooth peaks and dips, are left out.", "A reflectance is a flat surface's at normal incidence, and the colour is that of its mirror reflection in daylight. They and ε are means over polarisations. The film is free-standing and has that mean ε, and the sunlight is AM1.5G. The sphere is far smaller than the wavelength, and a value for a range is a mean over photon energy.", "The lowest plasmon is taken as the first energy at which ε₁ rises through zero with an ε₂ under 2, or under 5 if that zero is sharp. The strongest peak of energy loss can lie far higher. Over 8 eV ε₁ often grazes zero, so the plasmon can be many eV wide, and another zero could have counted. Its energy hasn't been tested against measurement."], "caution": "The crystal's structure or ground state is in some doubt; see the notes after the results.", "values": {"unscreened_plasma_energy_of_free_electrons_eV": 1.86, "least_unscreened_plasma_energy_over_polarisations_eV": 1.43, "polarisation_of_plasmon_and_onset": "along c", "lowest_plasmon_eV": 14.11, "interband_onset_eV": null, "reflectance_percent": {"450 nm": 62, "550 nm": 63, "633 nm": 62, "650 nm": 62}, "permittivity_at_633_nm": {"ε1": 16, "ε2": 45}, "interband_ε2": {"0.5 eV": 30, "0.75 eV": 45, "1 eV": 43, "1.25 eV": 46, "1.5 eV": 51, "2 eV": 45, "3 eV": 35, "5 eV": 12}, "colour_CIELAB": {"L*": 83, "a*": -1, "b*": 0, "C*": 1}, "sunlight_absorbed_by_an_opaque_piece_percent": 37, "daylight_through_a_10_nm_film_percent": 8, "width_of_hyperbolic_range_eV": 0.0, "absorption_of_a_small_sphere_in_water_um2_per_um3": {"400 to 700 nm": 6.2, "700 to 1350 nm": 2.0}, "mean_interband_ε2_from_800_to_2500_nm": 44}, "structure": {"cell": {"a": 6.969, "b": 7.753, "c": 4.048}, "sites": [["V", "4c", 0, 0.0918, 0.25], ["V", "4c", 0, 0.6678, 0.25], ["Ir", "8g", 0.2181, 0.3756, 0.25]], "relaxed_in": "r²SCAN", "starting_structure": "a calculated one from the Materials Project"}, "ground_state": {"method": "r²SCAN", "program": "dft", "energy_above_hull_meV_per_atom": 12, "magnetic_order": "none"}, "notes_on_the_results": {"notes": ["The free electrons' plasma energy is 1.86 eV (1.4 along a, 1.6 along b and 2.4 along c). The plasmon is given for light polarised along c, where the crystal conducts best. That polarisation's ε₁ first rises through zero at 0.21 eV, but with an ε₂ of 139 that is too damped to count as a plasmon. The lowest zero that is sharp, or has little loss, is the plasmon at 14.11 eV.", "Up to 8 eV, the mean ε₂ of the transitions between bands has a local peak of 51 at 1.6 eV. For light polarised along c, the ε₂ of the transitions between bands is already over 1 at 0.3 eV, the lowest energy that is looked at, so no onset is given. A clear window, in which it stays under 1 just above the plasmon, is looked for only where the plasmon lies under 5 eV.", "At 633 nm, depending on the polarisation, it reflects 62% along a, 60% along b and 65% along c, a contrast of 4 points by the unrounded values.", "The absorption of a small sphere of it in water has no strong, clear peak between 0.5 and 5 eV, but rises to 38 μm² per μm³ by 5 eV. The sphere's plasmon needs ε₁ near −3.5 and a small ε₂.", "From 2.83 eV to 3.13 eV, ε₁ is negative for one polarisation and positive for another, and that is the widest of several such stretches. But to count as hyperbolic it has to be larger in size than ε₂ in both, and no such range is 0.05 eV wide. Within that stretch it comes nearest at 2.87 eV, where ε is 1.7 + 33i along a, −1.1 + 38i along b and −2.4 + 42i along c.", "The remaining notes are on the crystal's structure and ground state.", "The crystal lies 12 meV per atom above another structure of this formula, a measured one (COD 2310206) in space group Cmmm."]}, "run_times": {"this_property": ["r²SCAN single point with independent-particle optics (8 atoms, 600 k-points, 150-point k-mesh for the optics, 137 bands, k·p interpolation between the k-points): 50 s on 4 vCPUs (AMD EPYC)."]}}